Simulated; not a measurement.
{"formula": "Mn2Rh5SnB2", "space_group": "P4/mbm", "property": "relaxed structure and formation energy", "method": {"name": "r²SCAN", "program": "dft", "known_error": "On magnetic metals in our tests, it missed measured formation enthalpies by 0.08 eV per atom and volumes by 2% on average. Its competing phases and elements may have used any of our builds. Put on one zero, their energies agreed within 0.13 meV per atom in nine of ten, but about one magnetic run in fifty ended in another state."}, "notes": ["A learned potential took the relaxation's first steps, and DFT finished it. No distortion of lower symmetry was looked for, except any that an order of spins or orbitals brings, so the crystal may be unstable against one.", "The values with spin–orbit coupling rest on a further run, with no atom moved and the spins started along c. All the others leave it out.", "The hull is built from a list of measured and predicted phases of these elements, in the same method. Most of those were relaxed by a learned potential and then loosely by DFT, which in a few left the potential's cell as it was.", "In our tests the cohesive energies of 22 transition metals missed by 0.4 eV per atom on average, and a compound carries its elements' errors in proportion.", "The states at the Fermi level are averaged over about 0.1 eV.", "A label such as Rh1 counts that element's sites, in the structure's order.", "Our list of phases has no other structure of this formula, so none was compared.", "r²SCAN puts grey tin, the reference for Sn, about 0.1 eV per atom too far below white tin, the metal (against the real difference in Mehl et al., arXiv:2010.07168). So a metal's formation energy can be about 0.1 eV too high for each Sn atom, as our fit to measured intermetallics also finds, with a wide scatter. That changes its energy above the hull only where elemental Sn is a competing phase.", "r²SCAN can give a metal moments that are too large, or that the real one lacks, and can choose the wrong order."], "values": {"formation_energy_eV_per_atom": -0.518, "energy_above_hull_meV_per_atom": 0, "cohesive_energy_eV_per_atom": 5.45, "band_gap_eV": 0.0, "states_at_fermi_level_per_eV_per_atom": 0.19, "unenhanced_sommerfeld_coefficient_mJ_per_K2_per_mol_of_atoms": 0.46, "density_g_per_cm3": 9.57, "volume_Å3_per_atom": 13.27, "magnetic_order": "antiferromagnetic", "kind_of_order_is_decided_in_this_method": true, "net_moment_μB_per_formula_unit": 0.0, "formation_energy_with_spin_orbit_eV_per_atom": -0.515, "band_gap_with_spin_orbit_eV": 0.0, "states_at_fermi_level_with_spin_orbit_per_eV_per_atom": 0.19, "dimensions_of_bonding": 3, "is_polar": false, "nearest_neighbours_Å": {"Rh–B": 2.14, "Rh–Sn": 2.66, "Mn–B": 2.7}, "neighbours": {"Mn": "3 B (1 at 2.70 and 2 at 2.88 Å), 10 Rh (2 at 2.78, 4 at 2.84 and 4 at 2.94 Å) and 2 Mn at 2.95 Å", "Rh1": "4 B at 2.21 Å, 6 Rh (4 at 2.72 and 2 at 2.95 Å) and 4 Mn at 2.78 Å", "Rh2": "2 B at 2.14 Å (87° apart), 2 Sn at 2.66 Å, 6 Rh at 2.72 to 3.13 Å and 4 Mn (2 at 2.84 and 2 at 2.94 Å)", "Sn": "8 Rh at 2.66 Å and 2 Sn at 2.95 Å", "B": "6 Rh (4 at 2.14 and 2 at 2.21 Å) and 3 Mn (1 at 2.70 and 2 at 2.88 Å)"}, "shortest_distances_of_other_pairs_Å": {"Mn–Sn": 3.5}, "lowest_mixture_of_other_formulas": [{"formula": "Rh2MnSn", "space_group": "Fm-3m", "share_of_atoms": 0.4, "formation_energy_eV_per_atom": -0.597, "structure_is_from": "the Materials Project"}, {"formula": "Mn3Rh5B2", "space_group": "P4/mbm", "share_of_atoms": 0.333, "formation_energy_eV_per_atom": -0.489, "structure_is_by_analogy": true}, {"formula": "RhB", "space_group": "P6_3/mmc", "share_of_atoms": 0.267, "formation_energy_eV_per_atom": -0.435, "structure_is_from": "the Materials Project"}], "energy_above_that_mixture_meV_per_atom": 0}, "structure": {"cell": {"a": 9.487, "c": 2.948}, "sites": [["Mn", "4g", 0.1761, 0.6761, 0], ["Rh", "2c", 0, 0.5, 0.5], ["Rh", "8j", 0.0722, 0.222, 0.5], ["Sn", "2a", 0, 0, 0], ["B", "4g", 0.3775, 0.8775, 0]], "relaxed_in": "r²SCAN", "before_relaxation": {"source": "a calculated one from the Alexandria database", "space_group": "P4/mbm", "cell": {"a": 9.536, "c": 2.979}, "sites": [["Mn", "4g", 0.1759, 0.6759, 0], ["Rh", "2c", 0, 0.5, 0.5], ["Rh", "8j", 0.0721, 0.2219, 0.5], ["Sn", "2a", 0, 0, 0], ["B", "4g", 0.377, 0.877, 0]]}}, "notes_on_the_results": {"notes": ["The formation energy is relative to antiferromagnetic δ-Mn (lower in r²SCAN than its usual form), fcc Rh, grey Sn and α-rhombohedral B.", "It has no gap, as the valence and conduction bands overlap, by at least 0.24 eV.", "With spin–orbit coupling it has no gap, as the valence and conduction bands overlap by at least 0.21 eV. Without it there is none, as they overlap by at least 0.24 eV. The two overlaps come from different k-points, so a change in them needn't all be the coupling's."]}, "run_times": {"relaxation_and_ground_state": ["The learned potential PET-OMat, first guess at the structure, which DFT may not use (20 atoms): 20 s on 4 vCPUs (AMD EPYC).", "r²SCAN single point, 4 runs (20 atoms, spin-polarised): from 28 s (32 k-points) to 56 s (126 k-points, light settings) on 4 vCPUs (Intel Xeon), summing to 2.9 min.", "r²SCAN single point, 14 runs (spin-polarised): from 14 s (40 atoms, 72 k-points, light settings) to 1.7 min (40 atoms, 81 k-points, light settings) on 16 vCPUs, summing to 9.3 min.", "r²SCAN relaxation, 3 runs (spin-polarised): from 32 s (20 atoms, 144 k-points, 4 steps) to 81 s (40 atoms, 72 k-points, 5 steps) on 16 vCPUs (Intel Xeon), summing to 2.9 min.", "r²SCAN single point with band energies, 3 runs (40 atoms, 160 k-points, spin-polarised): from 2.0 min (bands at 37 k-points) to 5.0 min (bands at 50 k-points) on 16 vCPUs (Intel Xeon), summing to 11 min.", "r²SCAN single point with density of states (40 atoms, 45 k-points, 360-point k-mesh for the density of states, spin-polarised): 68 s on 16 vCPUs (Intel Xeon).", "r²SCAN+SOC single point with density of states (40 atoms, 45 k-points, 360-point k-mesh for the density of states): 4.8 min on 16 vCPUs (Intel Xeon).", "r²SCAN+SOC single point with band energies (40 atoms, 45 k-points, bands at 12 k-points): 1.7 min on 16 vCPUs (Intel Xeon).", "Together these used 8.3 vCPU-hours."]}}